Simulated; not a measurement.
{"material": "amorphous NdTaO₄ on GaN", "family": "amorphous insulators on GaN and silicon carbide", "design": {"channel": "GaN", "host": "Ta", "guest": "Nd", "share": 0.5, "nitrogen": 0}, "what": "one periodic stack of amorphous NdTaO₄ and GaN(0001), with two interfaces", "formula": "Ga120Nd17Ta17H18N120O77", "method": "Quenched from the melt with the learned potential PET-MAD, and partly relaxed in r²SCAN (our DFT code) with the channel's inner planes held. The barriers use this stack's line-up, HSE06 edges for the channel, and dielectric-dependent PBE0 edges for the vibrating glass. The channel is two mirrored halves, whose backs are capped with hydrogen and face each other across a gap.", "check_against_measurements": {"summary": "Barriers for holes were compared with 18 photoemission values from three groups, mostly of simple oxides on GaN. A change of insulator within one group's values was 0.63 eV off, against 1.03 eV for predicting no change, but among the metal oxides alone it was hardly better than predicting no change. Barriers for electrons failed the same check (1.6 eV off, no better than no change), and oxynitrides, the interface's own dipole and the other properties are unchecked.", "properties": {"barrier for holes": {"bar": "missed, with an error in a change of 0.63 eV, where 0.5 was allowed and predicting no change gives 1.03", "least_change_taken_as_resolved": "0.65 eV"}}, "failed": {"barrier for electrons": "an error in a change of 1.63 eV, against a bar of 0.50 and 1.60 for predicting no change"}}, "known_limit": "Against 12 measured cases on GaN and SiC, ten of this method's conduction edges were within about 0.8 eV, as often high as low. MgO's was about 3 eV too low, and that of an oxide of Al and Ti 1.5 eV too high. So a change in the barrier for electrons between insulators was no better than predicting none. Where our DFT code holds a lanthanide's 4f shell in the core, it uses pslibrary's PAW files with an added f projector. That projector was set by agreement with VASP, so a repeat in VASP isn't wholly independent.", "caveats": ["The learned potential treated Nd as La. DFT has Nd with its 4f shell in the core, so the edges leave out any 4f levels.", "By our own rule, a cell is partly crystallised if its cations' strongest Bragg peak is over half a perfect crystal's. Glassy ones have 0.15 to 0.4 of it, and some lie between.", "The hybrid's gaps of these glasses can miss those of real films by about 2 eV either way. Silica's is 9.9 eV against a measured 8.9 (Afanas'ev and Stesmans, 2000), and MgO's barriers on GaN are 2.3 eV for holes and 0.1 for electrons, against a measured 1.2 and 2.8 (Supardan and colleagues, 2019)."], "against_photoemission": "This very pair wasn't compared. In the check's Ta₂O₅ on GaN, the insulator's conduction edge over the channel's valence edge is 0.78 eV above one group's measured value, and the barrier for holes is 0.44 eV above one group's measured value. This design may miss by another amount.", "quench_ps": 13.8, "partly_crystallised": false, "strongest_bragg_peak_of_the_cations": 0.319, "barriers_ev": {"electrons": 2.342, "holes": 0.419}, "r2scan_gap_at_one_k_point_ev": 1.627, "largest_force_left_ev_angstrom": 0.105, "structure_from_learned_potential": {"lattice_angstrom": [[9.567, 5.524, 0.0], [-9.567, 5.524, 0.0], [0.0, 0.0, 46.885]], "sites_fractional": [["Ga", 0.0009, 0.5055, 0.5995], ["Ga", 0.1701, 0.8383, 0.5997], ["Ga", 0.0048, 0.0085, 0.5973], ["Ga", 0.1713, 0.3359, 0.5961], ["Ga", 0.3305, 0.6657, 0.5977], ["Ga", 0.3365, 0.169, 0.598], ["Ga", 0.5045, 0.5047, 0.5979], ["Ga", 0.669, 0.8353, 0.5904], ["Ga", 0.5015, 0.0031, 0.6002], ["Ga", 0.6708, 0.3379, 0.5912], ["Ga", 0.8387, 0.6763, 0.6017], ["Ga", 0.8361, 0.1682, 0.6006], ["N", 0.167, 0.6707, 0.5847], ["N", 0.3382, 0.0039, 0.5852], ["N", 0.1744, 0.1723, 0.5832], ["N", 0.3388, 0.5056, 0.584], ["N", 0.5003, 0.8357, 0.5852], ["N", 0.503, 0.3371, 0.584], ["N", 0.6701, 0.6687, 0.5844], ["N", 0.8337, 0.0038, 0.5838], ["N", 0.6678, 0.1677, 0.5856], ["N", 0.8348, 0.5082, 0.585], ["N", 0.0044, 0.8385, 0.5854], ["N", 0.0014, 0.335, 0.5855], ["Ga", 0.1662, 0.6674, 0.5432], ["Ga", 0.3334, 0.0001, 0.5434], ["Ga", 0.1678, 0.1674, 0.5423], ["Ga", 0.334, 0.5009, 0.5426], ["Ga", 0.498, 0.8335, 0.5424], ["Ga", 0.4986, 0.3332, 0.5421], ["Ga", 0.6676, 0.665, 0.5423], ["Ga", 0.8355, 0.0025, 0.542], ["Ga", 0.6667, 0.1648, 0.5428], ["Ga", 0.8357, 0.5033, 0.5426], ["Ga", 0.0009, 0.8337, 0.5437], ["Ga", 0.0, 0.3337, 0.5435], ["N", 0.0, 0.5, 0.5294], ["N", 0.1667, 0.8333, 0.5294], ["N", 0.0, 0.0, 0.5294], ["N", 0.1667, 0.3333, 0.5294], ["N", 0.3333, 0.6667, 0.5294], ["N", 0.3333, 0.1667, 0.5294], ["N", 0.5, 0.5, 0.5294], ["N", 0.6667, 0.8333, 0.5294], ["N", 0.5, 0.0, 0.5294], ["N", 0.6667, 0.3333, 0.5294], ["N", 0.8333, 0.6667, 0.5294], ["N", 0.8333, 0.1667, 0.5294], ["Ga", 0.0, 0.5, 0.4876], ["Ga", 0.1667, 0.8333, 0.4876], ["Ga", 0.0, 0.0, 0.4876], ["Ga", 0.1667, 0.3333, 0.4876], ["Ga", 0.3333, 0.6667, 0.4876], ["Ga", 0.3333, 0.1667, 0.4876], ["Ga", 0.5, 0.5, 0.4876], ["Ga", 0.6667, 0.8333, 0.4876], ["Ga", 0.5, 0.0, 0.4876], ["Ga", 0.6667, 0.3333, 0.4876], ["Ga", 0.8333, 0.6667, 0.4876], ["Ga", 0.8333, 0.1667, 0.4876], ["N", 0.1667, 0.6667, 0.474], ["N", 0.3333, 1.0, 0.474], ["N", 0.1667, 0.1667, 0.474], ["N", 0.3333, 0.5, 0.474], ["N", 0.5, 0.8333, 0.474], ["N", 0.5, 0.3333, 0.474], ["N", 0.6667, 0.6667, 0.474], ["N", 0.8333, 1.0, 0.474], ["N", 0.6667, 0.1667, 0.474], ["N", 0.8333, 0.5, 0.474], ["N", 0.0, 0.8333, 0.474], ["N", 1.0, 0.3333, 0.474], ["Ga", 0.1667, 0.6667, 0.4323], ["Ga", 0.3333, 1.0, 0.4323], ["Ga", 0.1667, 0.1667, 0.4323], ["Ga", 0.3333, 0.5, 0.4323], ["Ga", 0.5, 0.8333, 0.4323], ["Ga", 0.5, 0.3333, 0.4323], ["Ga", 0.6667, 0.6667, 0.4323], ["Ga", 0.8333, 1.0, 0.4323], ["Ga", 0.6667, 0.1667, 0.4323], ["Ga", 0.8333, 0.5, 0.4323], ["Ga", 0.0, 0.8333, 0.4323], ["Ga", 1.0, 0.3333, 0.4323], ["N", 0.0, 0.5, 0.4186], ["N", 0.1667, 0.8333, 0.4186], ["N", 0.0, 0.0, 0.4186], ["N", 0.1667, 0.3333, 0.4186], ["N", 0.3333, 0.6667, 0.4186], ["N", 0.3333, 0.1667, 0.4186], ["N", 0.5, 0.5, 0.4186], ["N", 0.6667, 0.8333, 0.4186], ["N", 0.5, 0.0, 0.4186], ["N", 0.6667, 0.3333, 0.4186], ["N", 0.8333, 0.6667, 0.4186], ["N", 0.8333, 0.1667, 0.4186], ["Ga", 0.0, 0.5, 0.3769], ["Ga", 0.1667, 0.8333, 0.3769], ["Ga", 0.0, 0.0, 0.3769], ["Ga", 0.1667, 0.3333, 0.3769], ["Ga", 0.3333, 0.6667, 0.3769], ["Ga", 0.3333, 0.1667, 0.3769], ["Ga", 0.5, 0.5, 0.3769], ["Ga", 0.6667, 0.8333, 0.3769], ["Ga", 0.5, 0.0, 0.3769], ["Ga", 0.6667, 0.3333, 0.3769], ["Ga", 0.8333, 0.6667, 0.3769], ["Ga", 0.8333, 0.1667, 0.3769], ["N", 0.1667, 0.6667, 0.3632], ["N", 0.3333, 1.0, 0.3632], ["N", 0.1667, 0.1667, 0.3632], ["N", 0.3333, 0.5, 0.3632], ["N", 0.5, 0.8333, 0.3632], ["N", 0.5, 0.3333, 0.3632], ["N", 0.6667, 0.6667, 0.3632], ["N", 0.8333, 1.0, 0.3632], ["N", 0.6667, 0.1667, 0.3632], ["N", 0.8333, 0.5, 0.3632], ["N", 0.0, 0.8333, 0.3632], ["N", 1.0, 0.3333, 0.3632], ["H", 0.3333, 1.0, 0.3414], ["H", 0.1667, 0.1667, 0.3414], ["H", 0.3333, 0.5, 0.3414], ["H", 0.5, 0.8333, 0.3414], ["H", 0.6667, 0.6667, 0.3414], ["H", 0.6667, 0.1667, 0.3414], ["H", 0.8333, 0.5, 0.3414], ["H", 0.0, 0.8333, 0.3414], ["H", 1.0, 0.3333, 0.3414], ["Ga", 0.9967, 0.498, 0.9989], ["Ga", 0.1714, 0.8313, 0.9976], ["Ga", 0.9923, 0.9904, 0.997], ["Ga", 0.1656, 0.3269, 0.9988], ["Ga", 0.3312, 0.6649, 0.9971], ["Ga", 0.3251, 0.1579, 0.002], ["Ga", 0.501, 0.4943, 0.0], ["Ga", 0.6613, 0.8272, 0.0011], ["Ga", 0.4982, 0.9952, 0.004], ["Ga", 0.6615, 0.3258, 0.0022], ["Ga", 0.8291, 0.6659, 0.0014], ["Ga", 0.8326, 0.1589, 0.0024], ["N", 0.1656, 0.6633, 0.0124], ["N", 0.3309, 0.9957, 0.0146], ["N", 0.1564, 0.1587, 0.0134], ["N", 0.3323, 0.4978, 0.0113], ["N", 0.4942, 0.8256, 0.0142], ["N", 0.4949, 0.3257, 0.0143], ["N", 0.6603, 0.6604, 0.0149], ["N", 0.8314, 0.9919, 0.0142], ["N", 0.6666, 0.1626, 0.0152], ["N", 0.829, 0.4959, 0.0134], ["N", 0.0037, 0.8309, 0.0122], ["N", 0.0006, 0.3313, 0.0123], ["Ga", 0.1672, 0.6669, 0.0545], ["Ga", 0.3321, 0.999, 0.056], ["Ga", 0.1641, 0.1653, 0.0551], ["Ga", 0.3333, 0.5004, 0.0544], ["Ga", 0.499, 0.8311, 0.0557], ["Ga", 0.4994, 0.3327, 0.0559], ["Ga", 0.6657, 0.6657, 0.0559], ["Ga", 0.8339, 0.9985, 0.0556], ["Ga", 0.667, 0.1665, 0.0565], ["Ga", 0.8335, 0.4999, 0.0553], ["Ga", 0.0016, 0.8341, 0.0545], ["Ga", 0.0009, 0.3339, 0.0549], ["N", 0.0, 0.5, 0.069], ["N", 0.1667, 0.8333, 0.069], ["N", 0.0, 0.0, 0.069], ["N", 0.1667, 0.3333, 0.069], ["N", 0.3333, 0.6667, 0.069], ["N", 0.3333, 0.1667, 0.069], ["N", 0.5, 0.5, 0.069], ["N", 0.6667, 0.8333, 0.069], ["N", 0.5, 0.0, 0.069], ["N", 0.6667, 0.3333, 0.069], ["N", 0.8333, 0.6667, 0.069], ["N", 0.8333, 0.1667, 0.069], ["Ga", 0.0, 0.5, 0.1108], ["Ga", 0.1667, 0.8333, 0.1108], ["Ga", 0.0, 0.0, 0.1108], ["Ga", 0.1667, 0.3333, 0.1108], ["Ga", 0.3333, 0.6667, 0.1108], ["Ga", 0.3333, 0.1667, 0.1108], ["Ga", 0.5, 0.5, 0.1108], ["Ga", 0.6667, 0.8333, 0.1108], ["Ga", 0.5, 0.0, 0.1108], ["Ga", 0.6667, 0.3333, 0.1108], ["Ga", 0.8333, 0.6667, 0.1108], ["Ga", 0.8333, 0.1667, 0.1108], ["N", 0.1667, 0.6667, 0.1244], ["N", 0.3333, 1.0, 0.1244], ["N", 0.1667, 0.1667, 0.1244], ["N", 0.3333, 0.5, 0.1244], ["N", 0.5, 0.8333, 0.1244], ["N", 0.5, 0.3333, 0.1244], ["N", 0.6667, 0.6667, 0.1244], ["N", 0.8333, 1.0, 0.1244], ["N", 0.6667, 0.1667, 0.1244], ["N", 0.8333, 0.5, 0.1244], ["N", 0.0, 0.8333, 0.1244], ["N", 1.0, 0.3333, 0.1244], ["Ga", 0.1667, 0.6667, 0.1662], ["Ga", 0.3333, 1.0, 0.1662], ["Ga", 0.1667, 0.1667, 0.1662], ["Ga", 0.3333, 0.5, 0.1662], ["Ga", 0.5, 0.8333, 0.1662], ["Ga", 0.5, 0.3333, 0.1662], ["Ga", 0.6667, 0.6667, 0.1662], ["Ga", 0.8333, 1.0, 0.1662], ["Ga", 0.6667, 0.1667, 0.1662], ["Ga", 0.8333, 0.5, 0.1662], ["Ga", 0.0, 0.8333, 0.1662], ["Ga", 1.0, 0.3333, 0.1662], ["N", 0.0, 0.5, 0.1798], ["N", 0.1667, 0.8333, 0.1798], ["N", 0.0, 0.0, 0.1798], ["N", 0.1667, 0.3333, 0.1798], ["N", 0.3333, 0.6667, 0.1798], ["N", 0.3333, 0.1667, 0.1798], ["N", 0.5, 0.5, 0.1798], ["N", 0.6667, 0.8333, 0.1798], ["N", 0.5, 0.0, 0.1798], ["N", 0.6667, 0.3333, 0.1798], ["N", 0.8333, 0.6667, 0.1798], ["N", 0.8333, 0.1667, 0.1798], ["Ga", 0.0, 0.5, 0.2216], ["Ga", 0.1667, 0.8333, 0.2216], ["Ga", 0.0, 0.0, 0.2216], ["Ga", 0.1667, 0.3333, 0.2216], ["Ga", 0.3333, 0.6667, 0.2216], ["Ga", 0.3333, 0.1667, 0.2216], ["Ga", 0.5, 0.5, 0.2216], ["Ga", 0.6667, 0.8333, 0.2216], ["Ga", 0.5, 0.0, 0.2216], ["Ga", 0.6667, 0.3333, 0.2216], ["Ga", 0.8333, 0.6667, 0.2216], ["Ga", 0.8333, 0.1667, 0.2216], ["N", 0.1667, 0.6667, 0.2352], ["N", 0.3333, 1.0, 0.2352], ["N", 0.1667, 0.1667, 0.2352], ["N", 0.3333, 0.5, 0.2352], ["N", 0.5, 0.8333, 0.2352], ["N", 0.5, 0.3333, 0.2352], ["N", 0.6667, 0.6667, 0.2352], ["N", 0.8333, 1.0, 0.2352], ["N", 0.6667, 0.1667, 0.2352], ["N", 0.8333, 0.5, 0.2352], ["N", 0.0, 0.8333, 0.2352], ["N", 1.0, 0.3333, 0.2352], ["H", 0.3333, 1.0, 0.257], ["H", 0.1667, 0.1667, 0.257], ["H", 0.3333, 0.5, 0.257], ["H", 0.5, 0.8333, 0.257], ["H", 0.6667, 0.6667, 0.257], ["H", 0.6667, 0.1667, 0.257], ["H", 0.8333, 0.5, 0.257], ["H", 0.0, 0.8333, 0.257], ["H", 1.0, 0.3333, 0.257], ["O", 0.0923, 0.0616, 0.8755], ["Ta", 0.4253, 0.2794, 0.8067], ["O", 0.8209, 0.1643, 0.6389], ["O", 0.3541, 0.1969, 0.9111], ["Ta", 0.2429, 0.3117, 0.7196], ["O", 0.9783, 0.5408, 0.8963], ["O", 0.1879, 0.3242, 0.9582], ["O", 0.4637, 0.8278, 0.6878], ["O", 0.9834, 0.5023, 0.6372], ["O", 0.6449, 0.6224, 0.7447], ["O", 0.2883, 0.1446, 0.9633], ["Ta", 0.7685, 0.4064, 0.8071], ["O", 0.7864, 0.8712, 0.6807], ["O", 0.5227, 0.6492, 0.8631], ["O", 0.3166, 0.6736, 0.6374], ["Ta", 0.3782, 0.8579, 0.936], ["O", 0.2106, 0.3674, 0.6355], ["O", 0.6243, 0.6407, 0.9149], ["O", 0.4908, 0.4834, 0.7998], ["Nd", 0.175, 0.7091, 0.8628], ["O", 0.8808, 0.9482, 0.7835], ["O", 0.3663, 0.4716, 0.746], ["O", 0.2526, 0.5013, 0.827], ["Nd", 0.8145, 0.5213, 0.9336], ["O", 0.172, 0.4344, 0.7065], ["O", 0.8333, 0.7082, 0.6391], ["Nd", 0.6896, 0.6252, 0.6788], ["Nd", 0.6881, 0.7205, 0.791], ["O", 0.9591, 0.1154, 0.8296], ["O", 0.0252, 0.7658, 0.7606], ["Ta", 0.3353, 0.8219, 0.6588], ["O", 0.8901, 0.4607, 0.8414], ["Nd", 0.6539, 0.9387, 0.8684], ["Ta", 0.5528, 0.4261, 0.7417], ["O", 0.8109, 0.2506, 0.8037], ["Nd", 0.1272, 0.9595, 0.9223], ["O", 0.8023, 0.6727, 0.9634], ["O", 0.4171, 0.9237, 0.8487], ["O", 0.7646, 0.5758, 0.8157], ["Ta", 0.1011, 0.6503, 0.7754], ["O", 0.9891, 0.5046, 0.9599], ["Ta", 0.069, 0.7579, 0.719], ["O", 0.6544, 0.2963, 0.9618], ["Ta", 0.7825, 0.8188, 0.9359], ["O", 0.5906, 0.2823, 0.826], ["O", 0.7119, 0.1718, 0.8645], ["Ta", 0.8518, 0.3541, 0.876], ["O", 0.6146, 0.3643, 0.7742], ["O", 0.8067, 0.1307, 0.9634], ["O", 0.1306, 0.9505, 0.7179], ["Nd", 0.013, 0.3584, 0.6632], ["O", 0.5069, 0.493, 0.6372], ["O", 0.358, 0.1989, 0.6373], ["O", 0.0022, 0.7841, 0.8584], ["Ta", 0.9964, 0.9439, 0.8447], ["Nd", 0.7037, 0.018, 0.6777], ["Nd", 0.328, 0.6582, 0.7264], ["O", 0.2712, 0.8664, 0.9049], ["O", 0.3272, 0.4202, 0.9089], ["Nd", 0.0231, 0.9349, 0.6678], ["O", 0.9006, 0.7608, 0.9126], ["O", 0.7934, 0.8332, 0.8439], ["O", 0.0862, 0.2049, 0.7417], ["Ta", 0.344, 0.3098, 0.941], ["O", 0.0064, 0.3224, 0.8799], ["O", 0.2079, 0.7676, 0.6915], ["Nd", 0.1662, 0.2919, 0.8527], ["O", 0.192, 0.209, 0.6831], ["Ta", 0.3407, 0.3389, 0.6561], ["O", 0.0157, 0.0595, 0.6336], ["Nd", 0.1262, 0.0325, 0.7674], ["O", 0.6505, 0.4237, 0.7115], ["O", 0.2616, 0.5948, 0.8908], ["O", 0.4891, 0.8002, 0.9103], ["O", 0.2204, 0.856, 0.9584], ["Nd", 0.1025, 0.4457, 0.9258], ["O", 0.1145, 0.9757, 0.8151], ["O", 0.9185, 0.7009, 0.6961], ["O", 0.654, 0.8179, 0.9624], ["Nd", 0.7601, 0.6268, 0.8672], ["O", 0.8173, 0.2882, 0.9184], ["Nd", 0.4198, 0.9169, 0.8005], ["O", 0.9104, 0.4915, 0.7776], ["O", 0.4961, 0.4443, 0.9608], ["O", 0.367, 0.1061, 0.7891], ["O", 0.447, 0.6918, 0.784], ["O", 0.7854, 0.9372, 0.9073], ["Ta", 0.3208, 0.4991, 0.7912], ["O", 0.0659, 0.5855, 0.7315], ["O", 0.2772, 0.7932, 0.7572], ["O", 0.5066, 0.9948, 0.9641], ["Ta", 0.8218, 0.0783, 0.7978], ["O", 0.494, 0.9763, 0.6398], ["O", 0.1999, 0.8614, 0.6389], ["Ta", 0.4492, 0.6182, 0.8987], ["O", 0.4244, 0.4423, 0.6904], ["O", 0.6496, 0.9435, 0.8121], ["Nd", 0.4843, 0.1604, 0.8735], ["O", 0.548, 0.051, 0.9138], ["O", 0.9605, 0.9569, 0.9571], ["Nd", 0.9395, 0.3224, 0.7414], ["O", 0.8535, 0.2311, 0.6984], ["O", 0.18, 0.7245, 0.8108], ["O", 0.7913, 0.1033, 0.7594], ["O", 0.3269, 0.6842, 0.9561], ["O", 0.2498, 0.2824, 0.7956], ["O", 0.6941, 0.3945, 0.8865], ["Ta", 0.6797, 0.159, 0.9432], ["O", 0.1659, 0.5075, 0.7713], ["O", 0.361, 0.25, 0.8444], ["O", 0.3665, 0.2509, 0.7355]]}, "structure_after_r2scan": {"lattice_angstrom": [[9.567, 5.524, 0.0], [-9.567, 5.524, 0.0], [0.0, 0.0, 46.885]], "sites_fractional": [["Ga", 0.0013, 0.5034, 0.6011], ["Ga", 0.1693, 0.8386, 0.6002], ["Ga", 0.0064, 0.0098, 0.5987], ["Ga", 0.1709, 0.3361, 0.5964], ["Ga", 0.33, 0.6662, 0.5988], ["Ga", 0.3372, 0.1695, 0.5986], ["Ga", 0.5048, 0.5048, 0.5983], ["Ga", 0.6698, 0.8362, 0.5917], ["Ga", 0.501, 0.0034, 0.6009], ["Ga", 0.6708, 0.3386, 0.5923], ["Ga", 0.8395, 0.6781, 0.6023], ["Ga", 0.8358, 0.1678, 0.6011], ["N", 0.1663, 0.6701, 0.5853], ["N", 0.3381, 0.0039, 0.5854], ["N", 0.1756, 0.1733, 0.5834], ["N", 0.3389, 0.5066, 0.5843], ["N", 0.5005, 0.8362, 0.5857], ["N", 0.5035, 0.3375, 0.584], ["N", 0.6705, 0.6696, 0.5846], ["N", 0.8348, 0.004, 0.5842], ["N", 0.6677, 0.1681, 0.5859], ["N", 0.8362, 0.5087, 0.5858], ["N", 0.0048, 0.8399, 0.5856], ["N", 0.0009, 0.3341, 0.5855], ["Ga", 0.1659, 0.6672, 0.5438], ["Ga", 0.3333, 0.0002, 0.5438], ["Ga", 0.168, 0.1674, 0.5427], ["Ga", 0.334, 0.5012, 0.543], ["Ga", 0.4981, 0.8335, 0.543], ["Ga", 0.4987, 0.3332, 0.5424], ["Ga", 0.6677, 0.6654, 0.5427], ["Ga", 0.8356, 0.0024, 0.5426], ["Ga", 0.6667, 0.165, 0.5432], ["Ga", 0.8361, 0.5035, 0.5434], ["Ga", 0.001, 0.8341, 0.5441], ["Ga", 0.9999, 0.3337, 0.5439], ["N", 0.0, 0.5, 0.5294], ["N", 0.1667, 0.8333, 0.5294], ["N", 0.0, 0.0, 0.5294], ["N", 0.1667, 0.3333, 0.5294], ["N", 0.3333, 0.6667, 0.5294], ["N", 0.3333, 0.1667, 0.5294], ["N", 0.5, 0.5, 0.5294], ["N", 0.6667, 0.8333, 0.5294], ["N", 0.5, 0.0, 0.5294], ["N", 0.6667, 0.3333, 0.5294], ["N", 0.8333, 0.6667, 0.5294], ["N", 0.8333, 0.1667, 0.5294], ["Ga", 0.0, 0.5, 0.4876], ["Ga", 0.1667, 0.8333, 0.4876], ["Ga", 0.0, 0.0, 0.4876], ["Ga", 0.1667, 0.3333, 0.4876], ["Ga", 0.3333, 0.6667, 0.4876], ["Ga", 0.3333, 0.1667, 0.4876], ["Ga", 0.5, 0.5, 0.4876], ["Ga", 0.6667, 0.8333, 0.4876], ["Ga", 0.5, 0.0, 0.4876], ["Ga", 0.6667, 0.3333, 0.4876], ["Ga", 0.8333, 0.6667, 0.4876], ["Ga", 0.8333, 0.1667, 0.4876], ["N", 0.1667, 0.6667, 0.474], ["N", 0.3333, 1.0, 0.474], ["N", 0.1667, 0.1667, 0.474], ["N", 0.3333, 0.5, 0.474], ["N", 0.5, 0.8333, 0.474], ["N", 0.5, 0.3333, 0.474], ["N", 0.6667, 0.6667, 0.474], ["N", 0.8333, 1.0, 0.474], ["N", 0.6667, 0.1667, 0.474], ["N", 0.8333, 0.5, 0.474], ["N", 0.0, 0.8333, 0.474], ["N", 1.0, 0.3333, 0.474], ["Ga", 0.1667, 0.6667, 0.4323], ["Ga", 0.3333, 1.0, 0.4323], ["Ga", 0.1667, 0.1667, 0.4323], ["Ga", 0.3333, 0.5, 0.4323], ["Ga", 0.5, 0.8333, 0.4323], ["Ga", 0.5, 0.3333, 0.4323], ["Ga", 0.6667, 0.6667, 0.4323], ["Ga", 0.8333, 1.0, 0.4323], ["Ga", 0.6667, 0.1667, 0.4323], ["Ga", 0.8333, 0.5, 0.4323], ["Ga", 0.0, 0.8333, 0.4323], ["Ga", 1.0, 0.3333, 0.4323], ["N", 0.0, 0.5, 0.4186], ["N", 0.1667, 0.8333, 0.4186], ["N", 0.0, 0.0, 0.4186], ["N", 0.1667, 0.3333, 0.4186], ["N", 0.3333, 0.6667, 0.4186], ["N", 0.3333, 0.1667, 0.4186], ["N", 0.5, 0.5, 0.4186], ["N", 0.6667, 0.8333, 0.4186], ["N", 0.5, 0.0, 0.4186], ["N", 0.6667, 0.3333, 0.4186], ["N", 0.8333, 0.6667, 0.4186], ["N", 0.8333, 0.1667, 0.4186], ["Ga", 0.0, 0.5, 0.3769], ["Ga", 0.1667, 0.8333, 0.3769], ["Ga", 0.0, 0.0, 0.3769], ["Ga", 0.1667, 0.3333, 0.3769], ["Ga", 0.3333, 0.6667, 0.3769], ["Ga", 0.3333, 0.1667, 0.3769], ["Ga", 0.5, 0.5, 0.3769], ["Ga", 0.6667, 0.8333, 0.3769], ["Ga", 0.5, 0.0, 0.3769], ["Ga", 0.6667, 0.3333, 0.3769], ["Ga", 0.8333, 0.6667, 0.3769], ["Ga", 0.8333, 0.1667, 0.3769], ["N", 0.1667, 0.6667, 0.3632], ["N", 0.3333, 1.0, 0.3632], ["N", 0.1667, 0.1667, 0.3632], ["N", 0.3333, 0.5, 0.3632], ["N", 0.5, 0.8333, 0.3632], ["N", 0.5, 0.3333, 0.3632], ["N", 0.6667, 0.6667, 0.3632], ["N", 0.8333, 1.0, 0.3632], ["N", 0.6667, 0.1667, 0.3632], ["N", 0.8333, 0.5, 0.3632], ["N", 0.0, 0.8333, 0.3632], ["N", 1.0, 0.3333, 0.3632], ["H", 0.3333, 1.0, 0.3414], ["H", 0.1667, 0.1667, 0.3414], ["H", 0.3333, 0.5, 0.3414], ["H", 0.5, 0.8333, 0.3414], ["H", 0.6667, 0.6667, 0.3414], ["H", 0.6667, 0.1667, 0.3414], ["H", 0.8333, 0.5, 0.3414], ["H", 0.0, 0.8333, 0.3414], ["H", 1.0, 0.3333, 0.3414], ["Ga", 0.9976, 0.4994, 0.9992], ["Ga", 0.1706, 0.8319, 0.9977], ["Ga", 0.9924, 0.9909, 0.9968], ["Ga", 0.1651, 0.3282, 0.9981], ["Ga", 0.3312, 0.6663, 0.9972], ["Ga", 0.3243, 0.1595, 0.001], ["Ga", 0.5012, 0.4959, 0.9994], ["Ga", 0.6619, 0.8278, 0.0008], ["Ga", 0.4981, 0.997, 0.0033], ["Ga", 0.6624, 0.3272, 0.0016], ["Ga", 0.8285, 0.6662, 0.001], ["Ga", 0.8315, 0.1589, 0.0023], ["N", 0.1663, 0.6648, 0.0128], ["N", 0.3312, 0.9981, 0.0143], ["N", 0.1565, 0.1603, 0.0132], ["N", 0.3323, 0.4986, 0.0113], ["N", 0.495, 0.8279, 0.014], ["N", 0.4949, 0.3267, 0.0138], ["N", 0.6599, 0.6608, 0.015], ["N", 0.8316, 0.9924, 0.0142], ["N", 0.666, 0.1637, 0.0152], ["N", 0.8292, 0.4965, 0.0135], ["N", 0.0031, 0.8312, 0.0124], ["N", 0.0001, 0.3313, 0.0124], ["Ga", 0.1672, 0.6672, 0.0545], ["Ga", 0.3322, 0.9995, 0.0556], ["Ga", 0.1639, 0.1655, 0.0548], ["Ga", 0.3333, 0.5004, 0.0541], ["Ga", 0.499, 0.8315, 0.0554], ["Ga", 0.4992, 0.3327, 0.0554], ["Ga", 0.6655, 0.6657, 0.0557], ["Ga", 0.8339, 0.9984, 0.0554], ["Ga", 0.6667, 0.1666, 0.0562], ["Ga", 0.8333, 0.5, 0.0551], ["Ga", 0.0014, 0.834, 0.0543], ["Ga", 0.001, 0.3338, 0.0547], ["N", 0.0, 0.5, 0.069], ["N", 0.1667, 0.8333, 0.069], ["N", 0.0, 0.0, 0.069], ["N", 0.1667, 0.3333, 0.069], ["N", 0.3333, 0.6667, 0.069], ["N", 0.3333, 0.1667, 0.069], ["N", 0.5, 0.5, 0.069], ["N", 0.6667, 0.8333, 0.069], ["N", 0.5, 0.0, 0.069], ["N", 0.6667, 0.3333, 0.069], ["N", 0.8333, 0.6667, 0.069], ["N", 0.8333, 0.1667, 0.069], ["Ga", 0.0, 0.5, 0.1108], ["Ga", 0.1667, 0.8333, 0.1108], ["Ga", 0.0, 0.0, 0.1108], ["Ga", 0.1667, 0.3333, 0.1108], ["Ga", 0.3333, 0.6667, 0.1108], ["Ga", 0.3333, 0.1667, 0.1108], ["Ga", 0.5, 0.5, 0.1108], ["Ga", 0.6667, 0.8333, 0.1108], ["Ga", 0.5, 0.0, 0.1108], ["Ga", 0.6667, 0.3333, 0.1108], ["Ga", 0.8333, 0.6667, 0.1108], ["Ga", 0.8333, 0.1667, 0.1108], ["N", 0.1667, 0.6667, 0.1244], ["N", 0.3333, 1.0, 0.1244], ["N", 0.1667, 0.1667, 0.1244], ["N", 0.3333, 0.5, 0.1244], ["N", 0.5, 0.8333, 0.1244], ["N", 0.5, 0.3333, 0.1244], ["N", 0.6667, 0.6667, 0.1244], ["N", 0.8333, 1.0, 0.1244], ["N", 0.6667, 0.1667, 0.1244], ["N", 0.8333, 0.5, 0.1244], ["N", 0.0, 0.8333, 0.1244], ["N", 1.0, 0.3333, 0.1244], ["Ga", 0.1667, 0.6667, 0.1662], ["Ga", 0.3333, 1.0, 0.1662], ["Ga", 0.1667, 0.1667, 0.1662], ["Ga", 0.3333, 0.5, 0.1662], ["Ga", 0.5, 0.8333, 0.1662], ["Ga", 0.5, 0.3333, 0.1662], ["Ga", 0.6667, 0.6667, 0.1662], ["Ga", 0.8333, 1.0, 0.1662], ["Ga", 0.6667, 0.1667, 0.1662], ["Ga", 0.8333, 0.5, 0.1662], ["Ga", 0.0, 0.8333, 0.1662], ["Ga", 1.0, 0.3333, 0.1662], ["N", 0.0, 0.5, 0.1798], ["N", 0.1667, 0.8333, 0.1798], ["N", 0.0, 0.0, 0.1798], ["N", 0.1667, 0.3333, 0.1798], ["N", 0.3333, 0.6667, 0.1798], ["N", 0.3333, 0.1667, 0.1798], ["N", 0.5, 0.5, 0.1798], ["N", 0.6667, 0.8333, 0.1798], ["N", 0.5, 0.0, 0.1798], ["N", 0.6667, 0.3333, 0.1798], ["N", 0.8333, 0.6667, 0.1798], ["N", 0.8333, 0.1667, 0.1798], ["Ga", 0.0, 0.5, 0.2216], ["Ga", 0.1667, 0.8333, 0.2216], ["Ga", 0.0, 0.0, 0.2216], ["Ga", 0.1667, 0.3333, 0.2216], ["Ga", 0.3333, 0.6667, 0.2216], ["Ga", 0.3333, 0.1667, 0.2216], ["Ga", 0.5, 0.5, 0.2216], ["Ga", 0.6667, 0.8333, 0.2216], ["Ga", 0.5, 0.0, 0.2216], ["Ga", 0.6667, 0.3333, 0.2216], ["Ga", 0.8333, 0.6667, 0.2216], ["Ga", 0.8333, 0.1667, 0.2216], ["N", 0.1667, 0.6667, 0.2352], ["N", 0.3333, 1.0, 0.2352], ["N", 0.1667, 0.1667, 0.2352], ["N", 0.3333, 0.5, 0.2352], ["N", 0.5, 0.8333, 0.2352], ["N", 0.5, 0.3333, 0.2352], ["N", 0.6667, 0.6667, 0.2352], ["N", 0.8333, 1.0, 0.2352], ["N", 0.6667, 0.1667, 0.2352], ["N", 0.8333, 0.5, 0.2352], ["N", 0.0, 0.8333, 0.2352], ["N", 1.0, 0.3333, 0.2352], ["H", 0.3333, 1.0, 0.257], ["H", 0.1667, 0.1667, 0.257], ["H", 0.3333, 0.5, 0.257], ["H", 0.5, 0.8333, 0.257], ["H", 0.6667, 0.6667, 0.257], ["H", 0.6667, 0.1667, 0.257], ["H", 0.8333, 0.5, 0.257], ["H", 0.0, 0.8333, 0.257], ["H", 1.0, 0.3333, 0.257], ["O", 0.0945, 0.0675, 0.8793], ["Ta", 0.4249, 0.2765, 0.8075], ["O", 0.8172, 0.1553, 0.6393], ["O", 0.359, 0.2027, 0.9109], ["Ta", 0.2602, 0.3252, 0.7206], ["O", 0.9818, 0.5523, 0.8971], ["O", 0.1861, 0.3314, 0.9575], ["O", 0.4595, 0.8349, 0.6891], ["O", 0.9847, 0.4876, 0.6387], ["O", 0.6724, 0.6564, 0.7562], ["O", 0.2827, 0.1494, 0.9625], ["Ta", 0.769, 0.4141, 0.8085], ["O", 0.7721, 0.8695, 0.6798], ["O", 0.5144, 0.674, 0.8616], ["O", 0.3186, 0.6801, 0.6382], ["Ta", 0.3792, 0.8595, 0.9362], ["O", 0.2083, 0.3692, 0.6354], ["O", 0.6289, 0.6488, 0.9125], ["O", 0.4869, 0.4782, 0.7962], ["Nd", 0.1872, 0.7247, 0.8646], ["O", 0.881, 0.9558, 0.789], ["O", 0.3881, 0.5034, 0.7436], ["O", 0.246, 0.4959, 0.8298], ["Nd", 0.8243, 0.5221, 0.9344], ["O", 0.1646, 0.4352, 0.707], ["O", 0.8363, 0.7136, 0.6395], ["Nd", 0.6786, 0.6258, 0.6779], ["Nd", 0.6786, 0.7349, 0.8019], ["O", 0.9618, 0.1238, 0.8344], ["O", 0.0423, 0.7837, 0.7624], ["Ta", 0.331, 0.8262, 0.6596], ["O", 0.8863, 0.477, 0.8444], ["Nd", 0.6505, 0.9428, 0.8713], ["Ta", 0.5641, 0.468, 0.7492], ["O", 0.8151, 0.2632, 0.81], ["Nd", 0.1339, 0.9655, 0.9238], ["O", 0.7975, 0.6668, 0.9634], ["O", 0.4186, 0.9328, 0.8516], ["O", 0.7541, 0.5782, 0.8193], ["Ta", 0.1094, 0.6616, 0.7772], ["O", 0.9932, 0.5078, 0.9605], ["Ta", 0.0615, 0.765, 0.7199], ["O", 0.6609, 0.3014, 0.9614], ["Ta", 0.7846, 0.8188, 0.9352], ["O", 0.5891, 0.2821, 0.8273], ["O", 0.7191, 0.1779, 0.8665], ["Ta", 0.8594, 0.3592, 0.8769], ["O", 0.6239, 0.3716, 0.7763], ["O", 0.8003, 0.1254, 0.9639], ["O", 0.1162, 0.9551, 0.7178], ["Nd", 0.0113, 0.3384, 0.6646], ["O", 0.5091, 0.4951, 0.6372], ["O", 0.3655, 0.2029, 0.6373], ["O", 0.0208, 0.7982, 0.8602], ["Ta", 0.9993, 0.9523, 0.8482], ["Nd", 0.6929, 0.0201, 0.6778], ["Nd", 0.3128, 0.6609, 0.7251], ["O", 0.2746, 0.8775, 0.9058], ["O", 0.3249, 0.4254, 0.9071], ["Nd", 0.0023, 0.9281, 0.67], ["O", 0.908, 0.7641, 0.9139], ["O", 0.7972, 0.8349, 0.849], ["O", 0.102, 0.2218, 0.7431], ["Ta", 0.3421, 0.3152, 0.9396], ["O", 0.0212, 0.34, 0.8804], ["O", 0.2039, 0.7764, 0.6926], ["Nd", 0.1728, 0.2905, 0.855], ["O", 0.197, 0.2139, 0.6842], ["Ta", 0.3359, 0.3369, 0.6559], ["O", 0.0255, 0.0654, 0.6346], ["Nd", 0.1183, 0.0419, 0.7707], ["O", 0.6445, 0.4702, 0.7153], ["O", 0.2676, 0.6165, 0.8948], ["O", 0.4983, 0.8081, 0.9121], ["O", 0.2194, 0.8588, 0.959], ["Nd", 0.1083, 0.4557, 0.9256], ["O", 0.1169, 0.9952, 0.8181], ["O", 0.9082, 0.7037, 0.6972], ["O", 0.6563, 0.8145, 0.9625], ["Nd", 0.7926, 0.6285, 0.8689], ["O", 0.8342, 0.2975, 0.9197], ["Nd", 0.422, 0.9174, 0.8032], ["O", 0.921, 0.5011, 0.7808], ["O", 0.4917, 0.4469, 0.9603], ["O", 0.362, 0.1013, 0.7906], ["O", 0.4454, 0.6953, 0.7931], ["O", 0.7897, 0.9469, 0.909], ["Ta", 0.3153, 0.5014, 0.7943], ["O", 0.0685, 0.5975, 0.7332], ["O", 0.2919, 0.7947, 0.7601], ["O", 0.506, 0.9993, 0.9635], ["Ta", 0.8294, 0.0936, 0.8025], ["O", 0.4921, 0.9802, 0.6405], ["O", 0.1951, 0.862, 0.6393], ["Ta", 0.4521, 0.6271, 0.8977], ["O", 0.4185, 0.4522, 0.6882], ["O", 0.6524, 0.9552, 0.8154], ["Nd", 0.4939, 0.1704, 0.8741], ["O", 0.5547, 0.0573, 0.9129], ["O", 0.9633, 0.9562, 0.9574], ["Nd", 0.9604, 0.3348, 0.7413], ["O", 0.8517, 0.2231, 0.6995], ["O", 0.1854, 0.7313, 0.8131], ["O", 0.821, 0.1355, 0.7644], ["O", 0.3255, 0.6863, 0.9569], ["O", 0.2457, 0.2833, 0.798], ["O", 0.6986, 0.3966, 0.8896], ["Ta", 0.6859, 0.1644, 0.9421], ["O", 0.1719, 0.5119, 0.7717], ["O", 0.3667, 0.2564, 0.8457], ["O", 0.377, 0.2736, 0.7399]]}, "definitions": "The barrier for holes is the channel's valence edge less the insulator's, and that for electrons is the insulator's conduction edge less the channel's. By our own rule, the glass's valence edge passes over one filled level for every 20 anions, which in oxides usually puts it 0.2 to 0.7 eV under the highest, and with nitrogen can put it further. Its conduction edge passes over up to as many empty levels that are spread over fewer than ten atoms.", "run_times": ["r²SCAN and HSE06 on the channel's crystal in our DFT code (4 atoms): 11 s on 16 vCPUs (Intel Xeon).", "melt, quench and vibrations of the glass with PET-MAD, 6 runs (96 atoms): 1,132 to 1,671 s each on 4 vCPUs (AMD EPYC, Intel Xeon).", "r²SCAN relaxation of the glass in our DFT code, 6 runs (96 atoms): 250 to 911 s each on 16 vCPUs (AMD EPYC, Intel Xeon).", "levels of the glass in our DFT code, once with HSE06 and twice with dielectric-dependent PBE0, 6 runs (96 atoms): 304 to 389 s each on 16 vCPUs (Intel Xeon).", "melt and quench of the insulator on the channel with PET-MAD, 10 runs (279 atoms): 977 to 1,792 s each on 16 vCPUs (AMD EPYC).", "r²SCAN relaxation of the stack in our DFT code, 10 runs (369 atoms): 523 to 951 s each on 16 vCPUs (AMD EPYC, Intel Xeon)."]}